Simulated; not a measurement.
{"formula": "Bi6Ti3TeO18", "space_group": "P1", "property": "point defect", "of": {"defect": "Sn on Bi's site", "site": ["Bi", "1a", 0, 0, 0]}, "method": {"name": "r²SCAN supercell at one k-point, searched from several starting structures in PBEsol, relaxed in VASP, given its energies by single points in our DFT code, corrected for its size, and set against HSE06's band edges", "program": "VASP 6.6.1 for the supercells' structures, with our DFT code for their energies, our DFT code for the band edges and the permittivity, and pydefect 0.10.1 for the correction", "known_error": "Twenty donors' levels were 0.15 eV from measured ones on average, but the seven deeper than 0.1 eV were 0.4 off and the worst 1.4; formation energies were 0.5 eV off for Schottky and Frenkel pairs, nearly all in halides, and a like calculation of neutral oxygen vacancies was 0.8 eV off. All those tests but the oxygen vacancies' had VASP's energies for the supercells, and not our DFT code's. The cells weren't relaxed again in our DFT code, which would usually change the energies only slightly. A capture's relaxation and emission peak are more sensitive to that."}, "notes": ["Charges from +1 to −1 were calculated, in a supercell of 112 atoms whose images lie 10.8 Å apart. There, at one mean-value k-point, away from Γ, VASP relaxed ten defect structures with PBEsol, and then, with r²SCAN, the best at each charge that the defect held. A relaxation stops, often at its first step in the second functional, once it is predicted to gain under 4 meV more in the first or 8 meV in the second, and that gain is counted. One that runs out of steps may have up to 50 meV left. The size correction (after Kumagai and Oba) uses a static permittivity of 50 to 73 by axis. Of three sites it is on the one that is lowest at a charge of −1, by 0.17 and 0.23 eV in PBEsol. Its other charges were started only there, and on another site its levels may differ. Of the six sites that Bi has, only three were calculated.", "Only the nearest neighbours are listed, so longer bonds may be left out. In such a compound of Bi and Ti, HSE06's gap may be too wide as well as too narrow, and the levels' depths err with it. The edges' error also passes into the formation energies of charged states, and of those with a shallow or localised carrier."], "structure": {"cell": {"a": 5.355, "b": 5.39, "c": 13.001, "alpha": 90.06, "beta": 101.88, "gamma": 90.17}, "sites": [["Bi", "1a", 0, 0, 0], ["Bi", "1a", 0.069, 0.4882, 0.2043], ["Bi", "1a", 0.2771, 0.4822, 0.6084], ["Bi", "1a", 0.4698, 0.5054, 0.0008], ["Bi", "1a", 0.6044, -0.0001, 0.2019], ["Bi", "1a", 0.7654, 0.0079, 0.6141], ["Ti", "1a", 0.1909, 0.0474, 0.4177], ["Ti", "1a", 0.3586, 0.0377, 0.7761], ["Ti", "1a", 0.8703, 0.5439, 0.7802], ["Te", "1a", 0.6909, 0.5577, 0.4242], ["O", "1a", 0.0495, 0.0741, 0.2794], ["O", "1a", 0.0679, 0.281, 0.7287], ["O", "1a", 0.1135, 0.7778, 0.7322], ["O", "1a", 0.2752, 0.2644, 0.098], ["O", "1a", 0.287, 0.7645, 0.0971], ["O", "1a", 0.3372, 0.0809, 0.5824], ["O", "1a", 0.3895, 0.3635, 0.4119], ["O", "1a", 0.3886, 0.0427, 0.9122], ["O", "1a", 0.4837, 0.8557, 0.4077], ["O", "1a", 0.5686, 0.3401, 0.7514], ["O", "1a", 0.6441, 0.84, 0.7543], ["O", "1a", 0.6802, 0.5479, 0.2782], ["O", "1a", 0.6973, 0.5858, 0.5755], ["O", "1a", 0.7744, 0.2676, 0.0978], ["O", "1a", 0.7858, 0.7655, 0.0991], ["O", "1a", 0.9228, 0.287, 0.4628], ["O", "1a", 0.9734, 0.5407, 0.9157], ["O", "1a", 0.9861, 0.7785, 0.452]], "relaxed_in": "r²SCAN", "starting_structure": "a guess, made by putting other elements into another crystal's structure, and relaxing or resizing it with learned potentials"}, "values": {"host_band_gap_eV": 3.75, "stable_charges": [1, -1], "transition_levels": [{"charges": "+1/-1", "above_valence_band_eV": 2.08, "below_conduction_band_eV": 1.66}], "formation_energy_with_fermi_level_at_valence_band_top_eV": {"+1": -0.06, "0": 2.24, "-1": 4.11}, "formation_energy_with_fermi_level_in_mid_gap_eV": 1.81, "growth_for_these_energies": {"favours_the_defect": "most", "chemical_potentials_from_elements_at_0_K_eV": {"Sn": -2.87, "Bi": -1.33}, "in_equilibrium_with": ["solid Bi₂Ti₄O₁₁ from the Materials Project", "solid SnO₂ from the Materials Project", "solid Bi₂Sn₂O₇ from OQMD", "solid Bi₂O₂(TeO₃) from the Materials Project"]}, "capture_of_a_carrier": {"charge_before": 0, "captures": "electron", "zero_phonon_line_eV": 1.88, "relaxation_energy_eV": 1.18, "mean_phonon_energy_meV": 48, "huang_rhys_factor": 24.6, "classical_barrier_to_nonradiative_capture_eV": 0.1, "emission_peak_if_radiative_eV": 0.69, "emission_width_at_300_K_eV": 0.66}}, "ground_state": {"method": "r²SCAN", "program": "our DFT code", "energy_above_hull_meV_per_atom": 0, "magnetic_order": "none"}, "notes_on_the_results": {"notes": ["Aligned by the mean electrostatic potential, HSE06's valence-band top lies 0.53 eV below r²SCAN's, and its conduction-band bottom 0.39 eV above r²SCAN's, whose gap is 2.83 eV with the supercell's settings. These values leave out spin–orbit coupling, which narrows the ground state's gap by 0.03 eV. Unless it is said below, a deep level stays put while those edges move, so its depth changes by that edge's shift.", "The formation energies and levels are from single points in our DFT code with r²SCAN, at the same k-point, on the structures that VASP relaxed: the perfect cell's and the defect's at charges of +1, 0 and −1. The elements' energies are our DFT code's too, as the chemical potentials are. The structures, the spins, the orbitals that decide which states count and the relaxation that follows a capture are VASP's. So are r²SCAN's own gap and band edges above, and the energy by which the perfect crystal traps a carrier, which therefore compares only roughly with the energies here.", "The level (+1/−1) takes more than one electron at once (negative U), and there the charge 0 lies 0.22 eV higher.", "At a charge of −1, it has 4 O at 2.23 to 2.36 Å, where Bi had 5 O at 2.19 to 2.58 Å (of which 1 O is now 2.84 Å away). At a charge of +1, it has 6 O at 2.03 to 2.20 Å, where Bi had 5 O at 2.19 to 2.58 Å, and lies 0.4 Å off the site.", "At a charge of 0 the defect can capture an electron from the conduction-band bottom, which frees 1.88 eV. The atoms then move, by 5.1 amu^½ Å in mass-weighted distance, and give 1.18 eV to phonons, so the emission peaks at 0.69 eV. Of that relaxation, 0.26 eV is the correction for the cell's size, mostly for the ions' polarisation beyond it. The motion and its forces are only those within the cell. By the forces that set off that motion, the phonons' mean energy is 48 meV, and so the Huang–Rhys factor is 25. That makes the band 0.56 eV wide at half its height in the cold, and 0.66 eV at 300 K. The two states' parabolas cross 0.10 eV up, which is the classical barrier to capture without light. Any error in HSE06's gap passes into these energies. This capture is at the level (0/−1), 1.87 eV above the valence-band top and 1.88 eV below the conduction-band bottom. That isn't among the levels above, since the state at a charge of 0 misses being stable by 0.22 eV where it comes nearest. In that state, with one unpaired electron and 48% of the atoms' spin on one Sn, it has 5 O at 2.08 to 2.42 Å, where Bi had 5 O at 2.19 to 2.58 Å. Stiff modes rule the phonons' mean energy, so the Huang–Rhys factor is a lower bound. The electron is taken from its band's edge, though by this method it first traps itself in this crystal, by 0.41 eV, which would lower the zero-phonon line by as much. In our tests in GaN, this method's emission peaks were 0.15 to 0.9 eV too low.", "O₂ is taken as no richer than at 1000 K and 1 bar, and all else is at 0 K. With the Fermi level less than 0.06 eV above the valence-band top its energy is below zero, so it would form until it had pushed the Fermi level back.", "The remaining notes are on the crystal's structure and ground state.", "Without spin–orbit coupling, a wide gap in r²SCAN of an oxide of Bi is typically within about 10% of the measured edge of absorption."]}, "run_times": {"this_property": ["Our DFT code, r²SCAN single point (28 atoms, 30 k-points): 14 s on 16 vCPUs (AMD EPYC).", "Our DFT code, HSE06 single point with band energies (28 atoms, 30 k-points, bands at 5 k-points): 8.2 min on 16 vCPUs (AMD EPYC).", "Our DFT code, r²SCAN single point with band energies (28 atoms, 60 k-points, bands at 4 k-points): 24 s on 16 vCPUs (AMD EPYC).", "Our DFT code, r²SCAN DFPT Γ-point phonons, permittivity and Born charges with their ground state (28 atoms, 40 k-points, further k-points of its own for the field's response): 3.9 min on 16 vCPUs (AMD EPYC).", "Our DFT code, r²SCAN DFPT Γ-point phonons with their ground state (28 atoms, 168 k-points): 23 min on 16 vCPUs (AMD EPYC).", "pydefect, finite-size charge corrections, 12 runs: 2 to 4 s each on 4 vCPUs, summing to 31 s.", "Our DFT code, r²SCAN single point, 4 runs (112 atoms, 1 k-point): from 44 s to 4.5 min (spin-polarised) on 4 vCPUs (Intel Xeon), summing to 9.4 min.", "Its runs, timed or not, include those on the perfect crystal, and any on an element, but not those behind its hull of competing phases."]}}